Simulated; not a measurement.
{"formula": "Ba2AcSbO6", "space_group": "R-3", "property": "electric field gradients and quadrupole couplings", "method": {"name": "r²SCAN", "program": "dft", "known_error": "In our tests on 74 crystals, 83 quadrupole couplings of various elements lay typically 10% from the measured ones, and within 25% four times in five, though small ones can be far off."}, "notes": ["The gradients are for atoms at rest. Vzz is the tensor's principal value of largest size. A coupling is the size of eQVzz/h, for the isotope's tabulated quadrupole moment Q (Stone, IAEA, INDC(NDS)-0833, 2021).", "Spin–orbit coupling is left out, which can move the gradients at and beside Sb. In our tests it moved some heavy elements' by next to nothing, and Bi's in Bi₂Se₃ by over half.", "We haven't compared a gradient at Ac with measurement, so the known error doesn't cover it.", "The remaining notes are on the crystal's structure and ground state.", "The gap in r²SCAN is typically 20 to 30% too narrow, by our tests.", "With spin–orbit coupling a gap in r²SCAN is usually too narrow, so it needn't be nearer the real one than the gap without."], "caution": "The crystal's structure or ground state is in some doubt; see the notes after the results.", "structure": {"cell": {"a": 6.241, "c": 14.925}, "sites": [["Ba", "6c", 0, 0, 0.2542], ["Ac", "3a", 0, 0, 0], ["Sb", "3b", 0, 0, 0.5], ["O", "18f", 0.0391, 0.4569, 0.244]], "relaxed_in": "r²SCAN", "starting_structure": "a guess, made by putting other elements into another crystal's structure, and relaxing or resizing it with learned potentials"}, "values": {"sites": {"Ba": {"Vzz_1e21_V_per_m2": 5.61, "asymmetry": 0.0, "isotope": "137Ba", "quadrupole_coupling_size_MHz": 32.0, "highest_NQR_line_MHz": 16.0}, "Ac": {"Vzz_1e21_V_per_m2": 15.8, "asymmetry": 0.0}, "Sb": {"Vzz_1e21_V_per_m2": 0.087, "asymmetry": 0.0, "Vzz_axis": "along c", "isotope": "121Sb", "quadrupole_coupling_size_MHz": 1.15, "highest_NQR_line_MHz": 0.344}, "O": {"Vzz_1e21_V_per_m2": 6.21, "asymmetry": 0.25, "isotope": "17O", "quadrupole_coupling_size_MHz": 3.84, "highest_NQR_line_MHz": 1.14}}}, "ground_state": {"method": "r²SCAN", "program": "dft", "energy_above_hull_meV_per_atom": 0, "magnetic_order": "none"}, "notes_on_the_results": {"notes": ["By Löwdin's projections, Sb's p orbital along the axis of Vzz holds 0.60 electrons, and the two across it 0.60 each on average. These counts move charge from anions to cations, so they compare only between sites with like neighbours, and to about 0.03 electron. In our tests an imbalance of under 0.2 electron followed the gradient poorly.", "The remaining notes are on the crystal's structure and ground state.", "Learned potentials relaxed some other structures of this formula and put them higher, and DFT didn't calculate them, so one may still be lower."]}, "run_times": {"this_property": ["r²SCAN single point with electric field gradients (10 atoms, 6×6×6 k-mesh): 21 s on 4 vCPUs (Intel Xeon).", "r²SCAN single point (10 atoms, 6×6×6 k-mesh): 22 s on 4 vCPUs (Intel Xeon).", "Together these used 2.9 vCPU-minutes."]}}